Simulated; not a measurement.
{"formula": "Ca3O2(AsO4)", "space_group": "Cmc2_1", "property": "vacancy", "of": {"defect": "Ca vacancy", "charge": 0}, "method": {"name": "r²SCAN supercell, relaxed in a fixed cell", "program": "dft", "known_error": "In 25 pure metals the vacancy's energy was 0.3 eV from the measured one on average and up to 1.1 eV off, and five vacancies other than O's in compounds with a gap were 0.2 to 1.1 eV too low; no alloy or metallic compound was checked, and of magnetic compounds only two oxides, whose O vacancies were 0.3 and 0.9 eV too high."}, "notes": ["Only the neutral defect was calculated, though in a crystal with a gap a charged one may cost less.", "An element's sites are numbered in the order in which the structure lists them.", "The remaining notes are on the crystal's structure and ground state.", "Where the moments lie on non-metals, the gap in r²SCAN can be far narrower than a hybrid functional's.", "r²SCAN can choose the wrong magnetic order, or give one to a crystal that really has none."], "caution": "Some of these results are doubtful; see the notes after them.", "values": {"formation_energy_with_its_atom_put_in_its_element_eV": null, "element_as": null, "change_of_net_moment_muB": null}, "structure": {"cell": {"a": 9.327, "b": 11.741, "c": 5.156}, "sites": [["Ca", "4a", 0, 0.1008, 0], ["Ca", "8b", 0.195, 0.3931, 0.0358], ["As", "4a", 0, 0.3054, 0.5805], ["O", "4a", 0, 0.2943, 0.2533], ["O", "4a", 0, 0.4415, 0.692], ["O", "8b", 0.1449, 0.2423, 0.7167], ["O", "8b", 0.1625, 0.0104, 0.2698]], "relaxed_in": "r²SCAN", "starting_structure": "a calculated one from the Alexandria database"}, "ground_state": {"method": "r²SCAN", "program": "dft", "energy_above_hull_meV_per_atom": 72, "magnetic_order": "antiferromagnetic"}, "notes_on_the_results": {"notes": ["Those differ slightly, which adds to the error of any difference between the runs, and can by itself fail a check.", "Its energy isn't settled. Of the 82 atoms over 5.0 Å away, it moves 3 by more than the 0.5 Å that is allowed. The largest such move is O's 0.56 Å, so the supercell may be too small for it, or the crystal unstable. The crystal itself has a lower form, into which the defect lets it relax. With the atom put back, the supercell of 120 atoms relaxes to 25 meV per atom under the crystal, or 3.05 eV in all. There O has moved furthest, by 0.76 Å, and to within 0.1 Å the space group is P1. It changes the moments of atoms over 5.0 Å away by up to 0.4 μB, so the supercell has left the crystal's magnetic state. In a supercell of 120 atoms that repeats every 10.3 Å, the calculation gave 8.52 eV for the vacancy on Ca2, against fcc Ca (space group Fm-3m). The vacancy is set against the supercell relaxed without it, which lies 3.05 eV under the undistorted crystal. The cell's net moment changed by 2.00 μB. A lone vacancy's energy in this crystal may be very different, so nothing here counts as a value. A learned potential (PET-OMat) finds the crystal itself ready to distort, as DFT does, so DFT started from the undistorted crystal. There was no general search for other minima, and one may be lower. Four further starting structures for DFT, on one of the sites, had a new bond between two of the vacancy's anions. Those that finished gave no clearly lower form.", "The remaining notes are on the crystal's structure and ground state.", "In its magnetic order, a distortion strains the crystal by up to 0.4% and shifts atoms by up to 0.06 Å, which is averaged out in the structure that is given."]}, "run_times": {"this_property": ["The learned potential PET-OMat, relaxations of a supercell with a vacancy (119 atoms, 4 defect positions): 4.2 min on 16 vCPUs (AMD EPYC).", "r²SCAN relaxation in a fixed cell, with its SCF unconverged, 2 runs (119 atoms, 6 k-points, spin-polarised): 22 min and 32 min (4 steps) on 16 vCPUs.", "r²SCAN relaxation in a fixed cell (119 atoms, 6 k-points, spin-polarised, 17 steps): 4.3 h on 32 vCPUs (Intel Xeon).", "r²SCAN relaxation in a fixed cell, 4 runs (6 k-points, spin-polarised): from 84 min (119 atoms, 27 steps) to 2.3 h (119 atoms, 23 steps) on 16 vCPUs, summing to 6.7 h.", "r²SCAN relaxation in a fixed cell, 3 runs (119 atoms, 6 k-points, spin-polarised): from 5.5 min (20 steps) to 15 min (13 steps) on 16 vCPUs, summing to 27 min.", "r²SCAN single point, 4 runs (spin-polarised): from 19 s (40 atoms, 36 k-points) to 5.9 min (119 atoms, 12 k-points) on 16 vCPUs, summing to 9.8 min.", "r²SCAN relaxation in a fixed cell, unfinished (119 atoms, 6 k-points, spin-polarised): 5.0 h on 32 vCPUs (Intel Xeon).", "Together these used 428 vCPU-hours.", "Its runs, timed or not, include those on the perfect crystal, but not any shared ones behind its element's energy."]}}